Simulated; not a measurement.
{"formula": "SrCoIn4", "space_group": "Pmma", "property": "electric field gradients and quadrupole couplings", "method": {"name": "r²SCAN", "program": "dft", "known_error": "In our tests on 74 crystals, none a known magnet or with a U, 83 quadrupole couplings lay typically 10% from the measured ones, but small ones can be far off, and in four salts with nearly degenerate d orbitals Fe's Mössbauer splittings were mostly 1.6 to 3 times too large."}, "notes": ["The gradients are for atoms at rest. Vzz is the tensor's principal value of largest size. A coupling is the size of eQVzz/h, for the isotope's tabulated quadrupole moment Q (Stone, IAEA, INDC(NDS)-0833, 2021). A site's number counts its element's sites in the structure's order.", "Spin–orbit coupling is left out, which can move the gradients at and beside In. In our tests it moved some heavy elements' by next to nothing, and Bi's in Bi₂Se₃ by over half.", "The gradients are those of the magnetic state, whose order, uneven filling of the orbitals or slight distortion can give a site a gradient or an asymmetry that the structure's symmetry forbids. Where it makes a site's atoms differ, the largest is given. An NQR line leaves out the hyperfine field of that order, which would split it.", "The remaining notes are on the crystal's structure and ground state.", "r²SCAN puts the magnetic metals Cr, Fe and Co too low in energy beside many of their compounds, so one that has been made can seem unstable, most of all where that element is among its competing phases."], "caution": "Some of these results are doubtful; see the notes after them.", "values": {"sites": {"Sr": {"Vzz_1e21_V_per_m2": -3.22, "asymmetry": 0.91, "isotope": "87Sr", "quadrupole_coupling_size_MHz": 23.7, "highest_NQR_line_MHz": 3.68}, "Co": {"Vzz_1e21_V_per_m2": 1.2, "asymmetry": 0.39, "isotope": "59Co", "quadrupole_coupling_size_MHz": 12.2, "highest_NQR_line_MHz": 2.58}, "In1": {"Vzz_1e21_V_per_m2": -22.6, "asymmetry": 0.19, "Vzz_axis": "towards a neighbouring Co", "isotope": "115In", "quadrupole_coupling_size_MHz": 421, "highest_NQR_line_MHz": 70.0}, "In2": {"Vzz_1e21_V_per_m2": 7.21, "asymmetry": 0.39, "Vzz_axis": "along a", "isotope": "115In", "quadrupole_coupling_size_MHz": 135, "highest_NQR_line_MHz": 22.1}, "In3": {"Vzz_1e21_V_per_m2": 8.54, "asymmetry": 0.57, "Vzz_axis": "at 83° to its shortest bond (to Co)", "isotope": "115In", "quadrupole_coupling_size_MHz": 159, "highest_NQR_line_MHz": 25.9}}}, "structure": {"cell": {"a": 8.551, "b": 4.303, "c": 7.665}, "sites": [["Sr", "2e", 0.25, 0, 0.3968], ["Co", "2e", 0.25, 0, 0.8212], ["In", "2a", 0, 0, 0], ["In", "2f", 0.25, 0.5, 0.0573], ["In", "4j", 0.0709, 0.5, 0.6971]], "relaxed_in": "r²SCAN", "starting_structure": "a calculated one from the Open Quantum Materials Database"}, "ground_state": {"method": "r²SCAN", "program": "dft", "energy_above_hull_meV_per_atom": 81, "magnetic_order": "antiferromagnetic"}, "notes_on_the_results": {"notes": ["By Löwdin's projections, In1's p orbital along the axis of Vzz holds 0.84 electrons, and the two across it 0.62 each on average; In2's p orbital along the axis of Vzz holds 0.63 electrons, and the two across it 0.74 each on average; In3's p orbital along the axis of Vzz holds 0.63 electrons, and the two across it 0.74 each on average. These counts move charge from anions to cations, so they compare only between sites with like neighbours, and to about 0.03 electron. In our tests such counts followed large changes of a gradient, but not always those of about 10%.", "At Sr and Co, a coarser mesh of k-points may change the gradient by up to a quarter, or by 0.04 × 10²¹ V/m² where it is small.", "Where the asymmetry is near 1, Vzz's sign and axis say little.", "The remaining notes are on the crystal's structure and ground state.", "Learned potentials relaxed some other structures of this formula and put them higher, and DFT didn't calculate them, so one may still be lower.", "Only some starts reach its moments, and DFT often gives such a metal moments that the real one lacks, so this one's may not be real."]}, "run_times": {"this_property": ["r²SCAN single point with electric field gradients, 2 runs (24 atoms, spin-polarised): 94 s (160 k-points) and 1.7 min (360 k-points) on 16 vCPUs (AMD EPYC).", "r²SCAN single point (24 atoms, 160 k-points, spin-polarised): 79 s on 16 vCPUs (AMD EPYC).", "Together these used 74 vCPU-minutes."]}}